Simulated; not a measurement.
{"material": "amorphous SiO₂/largely crystalline HfO₂ with an oxide layer of 75% Ge and 25% Al", "family": "dipole layers between amorphous silica and largely crystalline hafnia", "design": {"dopant": "Ge", "codopant": "Al", "share": 25}, "added_cations_1e14_per_cm2": {"Al": 1.81, "Ge": 5.44}, "method": "Learned potentials made this structure. NEP89 quenched the two films, and PET-MAD relaxed them, and then, with every mass set to 25 u, melted the middle of the stack at 5000 K, held it at 3200 K for 4.5 ps, cooled it to 1400 K in 9 ps and then to 100 K, and relaxed it. r²SCAN at 500 eV (PAW, Γ point, dipole correction) then relaxed it for up to 12 steps, towards 0.12 eV/Å. Atoms tagged 0 stayed where the potentials put them, and those tagged 2 moved as one body. The undoped stacks' and crystalline oxides' values were calculated beforehand in the DFT code, with the same PAW files. A threshold shift is the vacuum step of a blank, which is the same stack with a layer of HfO₂, less this stack's.", "check_against_measurements": "This method missed its check: for six elements, differences between mean shifts were 0.32 V off, where 0.25 was allowed and predicting no change gives 0.44. That supports a large change's direction, and not its size. The other quantities are unchecked. Measured with Al alone, in other stacks: +40 mV for each 10¹⁴/cm² (Suarez-Segovia et al., IEEE Electron Device Letters), and +0.12 V for 0.56 nm of its oxide (Zheng et al., IEEE Transactions on Electron Devices, 2022). No measured shift was compared for Ge.", "limits": "There is no silicon channel, gate metal or fixed charge, and the layer was put at the interface by hand. The potentials have no explicit long-range electrostatics. PET-MAD's energies favour large dipoles more than r²SCAN's do, so it probably exaggerates differences between layers. The slab's free faces can set its gap. The melt's height is fixed by an assumed volume for each oxide, which the added thickness mostly repeats.", "note": "This is one small glass. Its step scatters from glass to glass by 0.6 to 1.2 V, depending on the layer, so only the mean of many is a prediction. A state's shares are as the DFT code divides it among the atoms, and another division would give other shares.", "zero_of_the_shifts": "The blank only adds HfO₂ to HfO₂, which should shift nothing, yet its vacuum step lies 0.26 ± 0.05 V from that of the stack with no layer, for an unknown cause. So the zero of these shifts is unsure by about that much, and those from the blank were mostly more negative than the measured ones.", "threshold_shift_of_all_cells_V": {"mean": 0.017, "standard_error": 0.077, "cells": 126, "mean_from_the_stack_with_no_layer": 0.277}, "r2SCAN": {"vacuum_step_hafnia_less_silica_eV": -0.598, "slab_gap_eV": 3.599, "highest_filled_state_shares": {"O": 0.95, "Si": 0.0, "Hf": 0.05, "Al": 0.0, "Ge": 0.0}, "lowest_empty_state_shares": {"O": 0.6, "Si": 0.04, "Hf": 0.05, "Al": 0.01, "Ge": 0.29}, "threshold_shift_V": -1.308, "largest_force_left_eV_per_angstrom": 0.079, "dopants": {"Al": {"effective_coordination_number": 4.39, "oxygen_bond_angstrom": 1.804, "share_of_its_oxygens_on_Si": 0.11, "share_of_its_oxygens_on_Hf": 0.56}, "Ge": {"effective_coordination_number": 4.05, "oxygen_bond_angstrom": 1.761, "share_of_its_oxygens_on_Si": 0.24, "share_of_its_oxygens_on_Hf": 0.48}}, "Si_O_Si_bridges": 44, "oxygens_on_one_Si": 8, "O_O_bonds": 0}, "structure_from_the_learned_potentials": {"cell_angstrom": [10.5, 10.5, 29.0], "elements": "O O O O O Si O Si O O O O Si O Si O Si O Si O O O O Si O Si Si Si O Si O O O Si O Si Si O Si Si O O Si O O Si O Si O O O O O O O Si Si O O O O Si O O O O O O Si O O Si O Hf O O O O Hf Hf O O Hf O O Hf O O Hf O Hf O O O O O Hf O Hf O O O O O O O Hf O O O Hf Hf Hf O O Hf O Hf Hf O O O Hf Hf Hf O O O O O O Hf Hf Hf O O Hf O O O O O O Hf O Al O O O O O Al O O Ge O O O Ge O Ge O Ge Ge O Ge O", "tags": "00010111010101100110000000010110111000000010110111001100010111111011110112222121121122112121222212112222122121122112121222111122211211121111121211111111111111111111111", "positions_angstrom": [[1.98, 3.914, 8.0], [7.871, 2.614, 8.118], [5.545, 5.747, 6.622], [3.046, 9.64, 10.485], [4.013, 0.08, 6.042], [1.495, 1.395, 12.012], [3.806, 5.129, 10.506], [0.807, 4.378, 11.936], [9.98, 6.447, 5.24], [8.712, 4.956, 19.327], [4.756, 4.007, 8.39], [5.583, 1.04, 12.55], [0.583, 4.335, 8.73], [6.951, 9.748, 9.966], [3.81, 8.548, 11.36], [0.914, 9.46, 8.98], [7.845, 2.907, 6.503], [0.683, 2.773, 12.207], [2.055, 10.457, 9.538], [8.814, 4.104, 5.982], [8.344, 1.584, 5.668], [6.611, 7.559, 8.299], [1.002, 4.284, 5.586], [5.262, 9.753, 6.658], [1.362, 9.98, 6.466], [8.335, 0.04, 6.19], [10.143, 5.045, 6.081], [6.869, 0.738, 13.479], [5.351, 8.254, 6.035], [5.669, 4.648, 13.508], [1.241, 0.127, 16.733], [2.798, 0.661, 8.294], [8.56, 6.159, 11.028], [8.204, 10.256, 10.846], [3.048, 1.589, 12.361], [9.176, 7.733, 5.879], [5.084, 4.227, 6.82], [10.095, 8.07, 7.176], [2.203, 3.553, 6.412], [0.196, 9.522, 7.531], [6.27, 3.27, 6.252], [4.989, 9.603, 8.245], [4.528, 2.183, 12.178], [9.394, 0.018, 7.445], [8.861, 1.002, 10.065], [4.967, 4.175, 9.942], [2.123, 1.965, 6.107], [3.448, 5.768, 11.937], [7.953, 0.216, 12.387], [6.372, 4.945, 10.146], [6.756, 10.362, 6.529], [8.835, 9.25, 5.261], [2.884, 7.263, 11.674], [5.088, 8.073, 10.476], [10.26, 2.956, 8.902], [2.582, 0.539, 6.694], [6.294, 7.138, 6.752], [4.115, 9.219, 12.793], [7.734, 7.048, 6.071], [4.725, 5.863, 12.934], [8.437, 3.509, 10.646], [7.627, 4.816, 11.15], [7.046, 4.595, 12.634], [10.308, 5.068, 13.018], [1.341, 1.063, 10.452], [10.331, 5.324, 7.683], [4.856, 2.727, 10.679], [0.749, 4.799, 10.328], [8.823, 2.491, 9.434], [4.71, 3.369, 13.226], [3.7, 4.014, 6.004], [5.93, 8.723, 9.247], [5.317, 1.75, 16.464], [1.803, 7.392, 22.232], [5.3, 0.709, 23.76], [0.052, 1.022, 21.933], [5.299, 3.516, 23.698], [0.123, 2.71, 18.13], [8.803, 2.142, 22.227], [5.398, 1.056, 18.331], [5.393, 4.849, 19.812], [1.8, 0.709, 23.755], [3.593, 3.488, 19.553], [9.157, 8.936, 11.008], [5.304, 8.769, 23.706], [5.304, 7.393, 22.236], [1.309, 8.358, 14.906], [7.214, 10.49, 19.112], [3.553, 10.057, 23.331], [2.006, 9.973, 19.527], [0.054, 10.059, 23.329], [8.828, 7.848, 19.994], [3.552, 1.023, 21.94], [8.803, 5.956, 23.757], [5.298, 5.955, 23.759], [7.056, 8.801, 21.754], [1.409, 1.167, 18.528], [0.052, 6.275, 21.937], [7.156, 3.703, 19.577], [5.248, 7.74, 20.255], [1.801, 5.955, 23.753], [3.552, 6.276, 21.937], [1.799, 3.516, 23.692], [7.052, 6.277, 21.944], [5.387, 7.642, 14.99], [3.546, 3.545, 21.742], [0.05, 4.805, 23.322], [3.416, 1.789, 18.384], [0.052, 8.796, 21.751], [7.335, 1.904, 14.462], [0.111, 4.036, 19.551], [3.548, 4.806, 23.323], [5.301, 2.141, 22.23], [8.74, 0.592, 16.992], [4.81, 9.698, 18.585], [7.054, 10.059, 23.335], [5.398, 2.277, 20.012], [1.801, 2.141, 22.224], [6.919, 8.6, 19.626], [1.806, 8.767, 23.701], [8.801, 3.517, 23.696], [0.047, 3.547, 21.739], [0.323, 6.176, 14.618], [2.278, 5.924, 17.706], [0.223, 8.812, 19.594], [7.858, 8.298, 16.267], [7.05, 3.55, 21.744], [7.052, 1.026, 21.946], [8.804, 8.768, 23.709], [6.845, 6.998, 18.341], [1.74, 2.426, 20.163], [7.05, 4.806, 23.328], [8.847, 6.455, 17.745], [3.484, 8.494, 19.49], [10.108, 0.193, 19.233], [8.807, 0.71, 23.757], [6.711, 2.971, 16.085], [0.216, 5.811, 18.224], [4.09, 6.931, 18.169], [7.284, 2.306, 18.053], [8.741, 2.371, 20.1], [3.561, 8.799, 21.75], [0.949, 0.121, 12.892], [8.804, 7.395, 22.237], [6.068, 4.571, 15.043], [8.617, 1.12, 18.721], [2.137, 8.095, 17.588], [3.928, 4.555, 17.748], [2.24, 4.893, 12.546], [6.36, 9.888, 14.358], [1.747, 7.494, 20.112], [7.049, 8.162, 14.75], [7.69, 7.588, 13.267], [2.038, 4.792, 19.444], [2.133, 9.236, 16.285], [9.337, 6.021, 15.828], [6.723, 4.641, 17.566], [9.892, 8.383, 17.662], [5.411, 5.724, 18.235], [10.407, 7.732, 12.998], [8.864, 7.542, 12.031], [1.761, 5.641, 15.794], [0.29, 9.313, 13.78], [4.672, 9.092, 14.418], [3.591, 9.851, 15.524], [9.11, 9.523, 16.499], [9.452, 9.782, 14.751]]}, "structure_after_r2SCAN": {"cell_angstrom": [10.5, 10.5, 29.0], "elements": "O O O O O Si O Si O O O O Si O Si O Si O Si O O O O Si O Si Si Si O Si O O O Si O Si Si O Si Si O O Si O O Si O Si O O O O O O O Si Si O O O O Si O O O O O O Si O O Si O Hf O O O O Hf Hf O O Hf O O Hf O O Hf O Hf O O O O O Hf O Hf O O O O O O O Hf O O O Hf Hf Hf O O Hf O Hf Hf O O O Hf Hf Hf O O O O O O Hf Hf Hf O O Hf O O O O O O Hf O Al O O O O O Al O O Ge O O O Ge O Ge O Ge Ge O Ge O", "tags": "00010111010101100110000000010110111000000010110111001100010111111011110112222121121122112121222212112222122121122112121222111122211211121111121211111111111111111111111", "positions_angstrom": [[1.98, 3.914, 8.0], [7.871, 2.614, 8.118], [5.545, 5.747, 6.622], [3.065, 9.718, 10.508], [4.013, 0.08, 6.042], [1.552, 1.53, 11.931], [3.86, 5.145, 10.541], [0.796, 4.481, 11.903], [9.98, 6.447, 5.24], [8.892, 5.197, 19.116], [4.756, 4.007, 8.39], [5.591, 1.15, 12.614], [0.583, 4.335, 8.73], [6.971, 9.766, 9.918], [3.85, 8.598, 11.334], [0.914, 9.46, 8.98], [7.845, 2.907, 6.503], [0.707, 2.878, 12.151], [2.045, 10.475, 9.54], [8.814, 4.104, 5.982], [8.344, 1.584, 5.668], [6.611, 7.559, 8.299], [1.002, 4.284, 5.586], [5.262, 9.753, 6.658], [1.362, 9.98, 6.466], [8.335, 0.04, 6.19], [10.143, 5.045, 6.081], [6.962, 0.865, 13.415], [5.351, 8.254, 6.035], [5.688, 4.828, 13.44], [1.402, 0.329, 16.431], [2.798, 0.661, 8.294], [8.608, 6.274, 10.921], [8.225, 10.3, 10.778], [3.11, 1.781, 12.184], [9.176, 7.733, 5.879], [5.084, 4.227, 6.82], [10.095, 8.07, 7.176], [2.203, 3.553, 6.412], [0.196, 9.522, 7.531], [6.27, 3.27, 6.252], [4.989, 9.603, 8.245], [4.614, 2.322, 12.148], [9.394, 0.018, 7.445], [8.861, 1.055, 10.018], [5.047, 4.259, 9.917], [2.123, 1.965, 6.107], [3.445, 5.859, 11.921], [7.965, 0.287, 12.29], [6.426, 5.096, 9.997], [6.756, 10.362, 6.529], [8.835, 9.25, 5.261], [2.877, 7.341, 11.601], [5.098, 8.081, 10.439], [10.26, 2.956, 8.902], [2.582, 0.539, 6.694], [6.294, 7.138, 6.752], [4.278, 9.216, 12.749], [7.734, 7.048, 6.071], [4.696, 6.034, 12.936], [8.426, 3.6, 10.604], [7.65, 4.955, 11.041], [7.017, 4.791, 12.502], [10.271, 5.189, 12.937], [1.319, 1.112, 10.401], [10.331, 5.324, 7.683], [5.089, 2.823, 10.675], [0.762, 4.863, 10.29], [8.814, 2.544, 9.431], [4.732, 3.542, 13.167], [3.7, 4.014, 6.004], [5.947, 8.732, 9.23], [5.558, 1.904, 16.238], [2.005, 7.621, 21.964], [5.502, 0.938, 23.492], [0.254, 1.251, 21.665], [5.501, 3.745, 23.429], [0.389, 2.992, 17.828], [9.005, 2.371, 21.959], [5.647, 1.252, 18.111], [5.55, 5.058, 19.603], [2.002, 0.938, 23.487], [3.782, 3.694, 19.303], [9.216, 9.02, 10.928], [5.506, 8.998, 23.438], [5.505, 7.622, 21.968], [1.472, 8.486, 14.714], [7.494, 10.729, 18.876], [3.755, 10.287, 23.063], [2.255, 10.21, 19.196], [0.256, 10.289, 23.061], [9.03, 8.092, 19.614], [3.754, 1.252, 21.671], [9.005, 6.186, 23.489], [5.5, 6.184, 23.491], [7.258, 9.03, 21.486], [1.639, 1.422, 18.215], [0.254, 6.504, 21.669], [7.339, 3.938, 19.336], [5.441, 7.93, 19.997], [2.003, 6.185, 23.485], [3.754, 6.505, 21.669], [2.001, 3.745, 23.424], [7.254, 6.506, 21.676], [5.672, 7.749, 14.975], [3.748, 3.775, 21.474], [0.252, 5.034, 23.054], [3.654, 1.974, 18.134], [0.254, 9.025, 21.483], [7.529, 2.078, 14.269], [0.3, 4.253, 19.306], [3.75, 5.035, 23.055], [5.503, 2.371, 21.962], [9.052, 0.921, 16.738], [5.156, 9.857, 18.385], [7.256, 10.288, 23.067], [5.606, 2.489, 19.762], [2.003, 2.37, 21.956], [7.054, 8.84, 19.317], [2.007, 8.996, 23.433], [9.003, 3.747, 23.428], [0.249, 3.776, 21.471], [0.453, 6.336, 14.481], [2.453, 6.128, 17.519], [0.468, 9.099, 19.352], [8.0, 8.667, 16.34], [7.252, 3.779, 21.476], [7.254, 1.256, 21.678], [9.006, 8.997, 23.441], [7.015, 7.132, 18.132], [1.936, 2.625, 19.886], [7.252, 5.036, 23.06], [9.077, 6.794, 17.67], [3.701, 8.706, 19.232], [10.365, 0.471, 18.982], [9.009, 0.939, 23.488], [6.933, 3.152, 15.902], [0.412, 6.049, 18.056], [4.282, 7.128, 17.945], [7.5, 2.506, 17.836], [8.984, 2.63, 19.83], [3.763, 9.029, 21.482], [1.094, 0.28, 12.872], [9.005, 7.624, 21.969], [6.178, 4.739, 14.937], [8.859, 1.369, 18.484], [2.367, 8.285, 17.357], [4.071, 4.755, 17.522], [2.21, 5.029, 12.539], [6.53, 10.024, 14.325], [1.963, 7.739, 19.848], [7.323, 8.343, 14.762], [7.848, 7.716, 13.236], [2.233, 5.015, 19.264], [2.286, 9.409, 16.062], [9.469, 6.392, 15.688], [6.822, 4.758, 17.383], [10.251, 8.664, 17.4], [5.581, 5.914, 18.016], [10.564, 7.833, 12.81], [8.965, 7.621, 11.956], [1.886, 5.794, 15.632], [0.41, 9.407, 13.612], [4.9, 9.147, 14.354], [3.802, 9.967, 15.395], [9.364, 9.808, 16.353], [9.53, 9.794, 14.563]]}, "run_times": ["melt and quench of 2 cells with the learned potential PET-MAD, 64 runs (167 atoms): 1,915 to 5,042 s each on 4 vCPUs (AMD EPYC, Intel Xeon).", "r²SCAN relaxation, 128 runs (167 atoms): 102 to 1,306 s each on 16 vCPUs (AMD EPYC, Intel Xeon).", "HSE06 single point, 4 runs (167 atoms): 376 to 426 s each on 16 vCPUs (AMD EPYC)."]}